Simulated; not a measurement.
{"formula": "BiCrPaO5", "space_group": "C2/c", "property": "relaxed structure and formation energy", "method": {"name": "r²SCAN+U (U = 1 eV on Cr)", "program": "dft", "known_error": "On oxides and halides with a U in our tests, it missed measured formation enthalpies by 0.03 eV per atom and volumes by 1% on average."}, "notes": ["A learned potential took the relaxation's first steps, and DFT finished it. No distortion of lower symmetry was looked for, except any that an order of spins or orbitals brings, so the crystal may be unstable against one.", "The values with spin–orbit coupling rest on a further run, with no atom moved and the spins started along c. All the others leave it out. With Pa to Cm we haven't tested the coupling's effect on the formation energy against measurement, and it can differ much between functionals and between programs.", "The hull is built from a list of measured and predicted phases of these elements, in the same method. Most of those were relaxed by a learned potential and then loosely by DFT, which in a few left the potential's cell as it was.", "The energies of the metals with a U, and of O₂, F₂ and Cl₂, each have a shift that is fitted to measured formation enthalpies.", "A label such as O1 counts that element's sites, in the structure's order.", "Our list of phases has no other structure of this formula, so none was compared.", "Few compounds of Pa have been made, so a missing competing phase is likelier than usual.", "Protactinium has no stable isotope, so this crystal is radioactive.", "Its two gaps alone don't show whether spin–orbit coupling has inverted the bands.", "In our tests on oxides, the gap in r²SCAN with a U missed measured ones by 0.5 eV on average, and was about as often too wide as too narrow.", "r²SCAN+U can choose the wrong magnetic order, or give one to a crystal that really has none."], "caution": "Some of these results are doubtful; see the notes after them.", "structure": {"cell": {"a": 6.831, "b": 9.677, "c": 8.148, "beta": 108.68}, "sites": [["Bi", "4e", 0, 0.3306, 0.25], ["Cr", "4e", 0, 0.6641, 0.25], ["Pa", "4a", 0, 0, 0], ["O", "4e", 0, 0.066, 0.25], ["O", "8f", -0.0219, 0.217, 0.9402], ["O", "8f", 0.1559, 0.5072, 0.3993]], "relaxed_in": "r²SCAN+U (U = 1 eV on Cr)", "before_relaxation": {"source": "a calculated one from the Alexandria database", "space_group": "C2/c", "cell": {"a": 7.629, "b": 9.641, "c": 8.229, "beta": 112.58}, "sites": [["Bi", "4e", 0, 0.3226, 0.25], ["Cr", "4e", 0, 0.6591, 0.25], ["Pa", "4a", 0, 0, 0], ["O", "4e", 0, 0.0577, 0.25], ["O", "8f", 0.0038, 0.2225, 0.9625], ["O", "8f", 0.1805, 0.4959, 0.3823]]}}, "values": {"formation_energy_eV_per_atom": -2.428, "energy_above_hull_meV_per_atom": 364, "band_gap_eV": 0.25, "gap_is_direct": false, "least_direct_gap_eV": 0.26, "density_g_per_cm3": 7.45, "volume_Å3_per_atom": 15.95, "magnetic_order": "antiferromagnetic", "kind_of_order_is_decided_in_this_method": true, "net_moment_μB_per_formula_unit": 0.0, "formation_energy_with_spin_orbit_eV_per_atom": -2.393, "band_gap_with_spin_orbit_eV": 0.16, "dimensions_of_bonding": 3, "is_polar": false, "nearest_neighbours_Å": {"Cr–O": 1.97, "Pa–O": 2.13, "Bi–O": 2.17}, "neighbours": {"Bi": "5 O (2 at 2.17, 1 at 2.56 and 2 at 2.71 Å, the nearest two 76° apart) [2 more O at 3.17 Å]", "Cr": "4 O (2 at 1.97 and 2 at 2.02 Å) [CrO₄, with angles of 83, 97, 109 and 139°]", "Pa": "6 O (2 at 2.13, 2 at 2.15 and 2 at 2.23 Å) [PaO₆ octahedron, angles 84 to 96°]", "O1": "2 Pa at 2.13 Å (145° apart) and 1 Bi at 2.56 Å", "O2": "1 Cr at 1.97 Å, 1 Pa at 2.15 Å and 1 Bi at 2.71 Å", "O3": "1 Cr at 2.02 Å, 1 Bi at 2.17 Å and 1 Pa at 2.23 Å"}, "shortest_distances_of_other_pairs_Å": {"Bi–Cr": 3.23, "Cr–Pa": 3.73, "Bi–Pa": 3.75}, "lowest_mixture_of_other_formulas": [{"formula": "BiPaO4", "space_group": "R-3m", "share_of_atoms": 0.5, "formation_energy_eV_per_atom": -2.943, "structure_is_from": "our own calculations"}, {"formula": "CrPaO4", "space_group": "Pbcn", "share_of_atoms": 0.25, "formation_energy_eV_per_atom": -3.303, "structure_is_by_analogy": true}, {"formula": "Cr2O3", "space_group": "R-3c", "share_of_atoms": 0.208, "formation_energy_eV_per_atom": -2.375, "structure_is_from": "the Materials Project"}, {"formula": "Bi", "share_of_atoms": 0.042}], "energy_above_that_mixture_meV_per_atom": 364}, "notes_on_the_results": {"notes": ["Through its 5 O, Bi shares edges with 1 Cr and 2 Pa, and corners with 2 Cr and 2 Pa. Through its 4 O, Cr shares an edge with 1 Bi, and corners with 2 Bi and 4 Pa. Through its 6 O, Pa shares edges with 2 Bi, and corners with 2 Bi, 4 Cr and 2 Pa (Pa–O–Pa 145°).", "The formation energy is relative to rhombohedral Bi, Cr's fitted energy, tetragonal Pa and O₂'s fitted energy.", "Occupations of the d shells' natural orbitals, out of 1 for each spin, with U = 1 eV on Cr: Cr, majority 0.98, 0.97, 0.95, 0.85, 0.25 and minority 0.17, 0.09, 0.08, 0.06, 0.05.", "The electrons with a U may settle in several states, and this is the lowest that a search found in this cell.", "The band gap is indirect, from the zone-boundary point k = (0, 1, 0.5) to Γ. The least direct gap lies at Γ. Here k is in the reciprocal axes of the conventional cell."]}, "run_times": {"relaxation_and_ground_state": ["The learned potential PET-OMat, first guess at the structure, which DFT may not use (16 atoms): 11 s on 4 vCPUs (Intel Xeon).", "r²SCAN+U single point, 10 runs (16 atoms): from 13 s (45 k-points, light settings) to 49 s (36 k-points, spin-polarised) on 4 vCPUs, summing to 5.0 min.", "r²SCAN+U single point, 18 runs (spin-polarised): from 16 s (32 atoms, 24 k-points, light settings) to 63 s (32 atoms, 48 k-points, light settings) on 16 vCPUs (Intel Xeon), summing to 9.2 min.", "r²SCAN+U search for the lowest filling of the orbitals, 2 runs (16 atoms, 12 k-points, spin-polarised, light settings): 25 to 47 s each on 4 vCPUs (Intel Xeon).", "r²SCAN+U relaxation, 3 runs (16 atoms, 84 k-points, spin-polarised): from 46 s (2 steps) to 4.2 min (9 steps) on 16 vCPUs (Intel Xeon), summing to 7.6 min.", "r²SCAN+U single point with band energies, 3 runs (16 atoms, spin-polarised): from 29 s (45 k-points, bands at 10 k-points) to 2.2 min (160 k-points, bands at 170 k-points) on 16 vCPUs (Intel Xeon), summing to 3.8 min.", "r²SCAN+U+SOC single point with band energies, 2 runs (16 atoms, 45 k-points): 2.8 min (bands at 10 k-points) and 18 min (with a search for the band edges over many further k-points) on 16 vCPUs (Intel Xeon).", "Together these used 11 vCPU-hours."]}}